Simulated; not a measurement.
{"formula": "BaSe", "space_group": "Fm-3m", "property": "the optical frequencies, with the atoms that move in each", "method": {"name": "lattice dynamics at Γ, starting from the crystal as relaxed in r²SCAN", "program": "our DFT code", "run_in": "r²SCAN", "as_run": ["Our DFT code calculated the vibrations at Γ by perturbation theory in r²SCAN, for the relaxed crystal."], "in_general": "The harmonic frequencies at the zone centre of the primitive cell are calculated in the ground state's own method and magnetic order, for a metal or an insulator. They leave out the longitudinal shift, anharmonicity and the rest of the zone, so they can't show that a crystal is stable. Against 15 or more crystals' measurements, r²SCAN's and HSE06's highest frequency was typically 2 or 3% off, more if soft. Our DFT code gives the force constants, or VASP the forces on displaced atoms, from which our own scripts take them. The scripts impose the crystal's symmetry and the acoustic sum rule, and find the modes."}, "notes": ["Our DFT code calculated the vibrations at Γ by perturbation theory in r²SCAN, for the relaxed crystal."], "structure": {"cell": {"a": 6.647}, "sites": [["Ba", "4a", 0, 0, 0], ["Se", "4b", 0.5, 0.5, 0.5]], "relaxed_in": "r²SCAN", "starting_structure": "a measured one from the Crystallography Open Database"}, "values": {"lowest_optical_vibration_at_Γ_in_cm⁻¹": 107, "highest_vibration_at_Γ_without_the_longitudinal_shift_in_cm⁻¹": 107}, "notes_on_the_results": {"notes": ["Optical vibrations at Γ in cm⁻¹: 107 (×3). Its kinetic energy is 63% Se and 37% Ba. In a polar crystal these are the transverse frequencies.", "Each element's frequency in cm⁻¹, if one of its atoms moved in every primitive cell, all in step, with the other atoms held, as a root mean square over sites and directions: Ba 64 and Se 85. The root mean square of all the frequencies at Γ, with the three acoustic ones as zero, is 75 cm⁻¹."]}, "run_times": {"this_calculation": ["Our DFT code, r²SCAN DFPT Γ-point phonons with their ground state (2 atoms, 6×6×6 k-mesh): 7 s on 4 vCPUs (Intel Xeon)."]}}